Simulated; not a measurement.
{"formula": "WSeS", "space_group": "P-6m2", "property": "refractive index and optical absorption", "method": {"name": "r²SCAN with spin–orbit coupling, by independent particles, with the shift that would give HSE06's gap without the coupling, and without excitons, local fields or phonons", "program": "dft", "known_error": "In our tests it missed 15 measured gaps of compounds of Tl, Pb or Bi by 0.4 eV on average, mostly too low, and eight refractive indices were 4% too high."}, "notes": ["Each transition is smeared by 0.1 eV, which limits how well an onset is placed.", "Local fields would lower the index and the absorption most for light polarised perpendicular to its layers. In our tests on four layered semiconductors, that index less the one within the layers was 0.2 to 0.6 too high, so a large birefringence may be half the real one, and a small one many times too small or of the wrong sign.", "The onsets share the error of HSE06's gap. In our tests on 150 semiconductors to which it gave 1 to 4 eV, HSE06 missed the measured gap by 0.3 eV on average, and was up to about 1 eV too narrow in ionic ones.", "The remaining notes are on the crystal's structure and ground state.", "With spin–orbit coupling a gap in r²SCAN+rVV10 is usually too narrow, so it needn't be nearer the real one than the gap without."], "caution": "Some of these results are doubtful; see the notes after them.", "structure": {"cell": {"a": 3.232, "c": 12.826}, "sites": [["W", "1a", 0, 0, 0], ["W", "1d", "1/3", "2/3", 0.5], ["Se", "2g", 0, 0, 0.3682], ["S", "2h", "1/3", "2/3", 0.1203]], "relaxed_in": "r²SCAN+rVV10", "starting_structure": "a calculated one from the Alexandria database"}, "values": {"refractive_index_at_long_wavelengths": 3.41, "electronic_permittivity": 11.7, "refractive_index_at_589_nm": 4.16, "refractive_index_at_589_nm_by_polarisation": {"across c": 4.58, "along c": 3.18}, "birefringence_at_long_wavelengths": 0.711, "birefringence_at_589_nm": 1.395, "abbe_number": null, "onset_of_direct_absorption_at_1_per_μm_eV": 1.74, "onset_above_band_gap_eV": 0.73, "onset_of_direct_absorption_at_10_per_μm_eV": 2.22, "direct_absorption_at_589_nm_per_μm": 5.9, "efficiency_of_an_ideal_solar_cell_0.5_μm_thick_by_direct_absorption_percent": 15.1}, "ground_state": {"method": "r²SCAN+rVV10", "program": "dft", "energy_above_hull_meV_per_atom": 13, "magnetic_order": "none"}, "notes_on_the_results": {"notes": ["Every transition is moved up by 0.29 eV, which without the coupling would make the least direct gap 1.26 eV, as in HSE06. The coupling narrows r²SCAN's least direct gap by 0.26 eV, to 0.71 eV, which the shift makes 1.01 eV. The band gap is taken as 1.01 eV too, since the change in r²SCAN's would leave the one in HSE06 at 1.05 eV, above that direct gap.", "Direct absorption that is under 1 per μm, but can still matter in a thick piece, begins at the least direct gap of 1.01 eV. The absorption at 589 nm is rough: near that height above the edge, a sum on this k-mesh without the coupling is up to 30% off the converged absorption. The absorption that is given below without the coupling is the converged one.", "Some polarisation reaches 1 per μm at 1.72 eV, and at 2.38 eV all of them do, a spread of 0.66 eV. By axis, it is first reached at 1.72 eV across c and 2.38 eV along c.", "Up to 8 eV, the mean ε₂, smoothed, has peaks of 13 at 3.3 eV and 12 at 6.2 eV.", "Light of 589 nm lies above the direct gap, so the index there is the real part of a complex one, which we haven't tested and which can change fast with the wavelength. The mean index rises by 0.2699 from 656 to 486 nm, for an Abbe number of 11.7, which doesn't count, since the crystal absorbs at or near those wavelengths.", "Sunlight (AM1.5G) offers 47.7 mA/cm² above the band gap of 1.01 eV, of which a film 500 nm thick on a mirror, with no reflection at its front, absorbs 23.4. With only the radiative loss of a perfect absorber with that gap, a film's efficiency would be 15.1%.", "Without the coupling, by the same functional and shift, absorption would reach 1 per μm at 1.95 eV, which is 0.77 eV above its band gap of 1.18 eV; the spread between polarisations would be 0.65 eV; at 589 nm the absorption would be 6.8 per μm and the index 4.15; a film's efficiency would be 14.1%.", "The remaining notes are on the crystal's structure and ground state.", "The crystal's relaxation began in space group P3m1 with 6 atoms in the primitive cell, and ended within 0.03 Å of the higher symmetry of space group P-6m2.", "At its size, the gap in r²SCAN+rVV10 is typically 20 to 40% too narrow, by our tests, and can be under half the real one."]}, "run_times": {"this_property": ["r²SCAN single point, 2 runs (6 atoms): 5 s (98 k-points) and 6 s (432 k-points) on 4 vCPUs (AMD EPYC).", "r²SCAN single point with band energies, 2 runs (6 atoms, 300 k-points): 8 s (bands at 12 k-points) and 14 s (bands at 124 k-points) on 4 vCPUs (AMD EPYC).", "HSE06 single point with band energies (6 atoms, 243 k-points, bands at 3 k-points): 30 s on 16 vCPUs (AMD EPYC).", "HSE06 single point (6 atoms, 243 k-points): 23 s on 16 vCPUs (AMD EPYC).", "r²SCAN+SOC single point with band energies (6 atoms, 243 k-points, with a search for the band edges over many further k-points): 7 s on 16 vCPUs (AMD EPYC).", "r²SCAN+SOC single point with independent-particle optics (6 atoms, 300 k-points, 37,500-point k-mesh for the optics, 68 empty bands): 11 min on 32 vCPUs (AMD EPYC).", "r²SCAN single point with independent-particle optics (6 atoms, 300 k-points, 37,500-point k-mesh for the optics, 34 empty bands): 2.7 min on 16 vCPUs (AMD EPYC).", "r²SCAN single point with independent-particle optics (6 atoms, 363 k-points, 34 empty bands): 3.3 min on 4 vCPUs (AMD EPYC).", "Together these used 7.0 vCPU-hours."]}}